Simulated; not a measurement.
{"formula": "Ba2Cu4USe6", "space_group": "P2_1/c", "property": "electric field gradients and quadrupole couplings", "method": {"name": "r²SCAN", "program": "dft", "known_error": "In our tests on 74 crystals, none a known magnet or with a U, 83 quadrupole couplings lay typically 10% from the measured ones, but small ones can be far off, and in four salts with nearly degenerate d orbitals Fe's Mössbauer splittings were mostly 1.6 to 3 times too large."}, "notes": ["The gradients are for atoms at rest. Vzz is the tensor's principal value of largest size. A coupling is the size of eQVzz/h, for the isotope's tabulated quadrupole moment Q (Stone, IAEA, INDC(NDS)-0833, 2021). A site's number counts its element's sites in the structure's order.", "Spin–orbit coupling is left out, which can move the gradients at and beside U. In our tests it moved some heavy elements' by next to nothing, and Bi's in Bi₂Se₃ by over half.", "The gradients are those of the magnetic state, whose order, uneven filling of the orbitals or slight distortion can give a site a gradient or an asymmetry that the structure's symmetry forbids. Where it makes a site's atoms differ, the largest is given. An NQR line leaves out the hyperfine field of that order, which would split it.", "The remaining notes are on the crystal's structure and ground state.", "A partly filled 5f shell has several states in r²SCAN, and a calculation can end in one that is up to 0.1 eV per atom above the lowest, with another gap and another ranking of the magnetic orders.", "The ground state's moments on uranium are the spins alone, without the orbital moments that spin–orbit coupling brings. The real moments on uranium, and their order, may be quite different, or they may vanish.", "r²SCAN puts the filled 5f levels of uranium too high and the empty ones too low, so the real gap may be much wider than r²SCAN's.", "r²SCAN can choose the wrong magnetic order, or give one to a crystal that really has none."], "caution": "Some of these results are doubtful; see the notes after them.", "values": {"sites": {"Ba": {"Vzz_1e21_V_per_m2": -6.35, "asymmetry": 0.49, "isotope": "137Ba", "quadrupole_coupling_size_MHz": 36.2, "highest_NQR_line_MHz": 18.8}, "Cu1": {"Vzz_1e21_V_per_m2": -2.62, "asymmetry": 0.06, "Vzz_axis": "at 29° to its shortest bond (to Se)", "isotope": "63Cu", "quadrupole_coupling_size_MHz": 13.9, "highest_NQR_line_MHz": 6.97}, "Cu2": {"Vzz_1e21_V_per_m2": 1.34, "asymmetry": 0.77, "Vzz_axis": "at 52° to its shortest bond (to Se)", "isotope": "63Cu", "quadrupole_coupling_size_MHz": 7.11, "highest_NQR_line_MHz": 3.89}, "U": {"Vzz_1e21_V_per_m2": null}, "Se1": {"Vzz_1e21_V_per_m2": -11.3, "asymmetry": 0.56}, "Se2": {"Vzz_1e21_V_per_m2": 10.5, "asymmetry": 0.62}, "Se3": {"Vzz_1e21_V_per_m2": 9.1, "asymmetry": 0.51}}}, "structure": {"cell": {"a": 7.297, "b": 9.875, "c": 8.976, "beta": 107.79}, "sites": [["Ba", "4e", 0.482, 0.2345, 0.3739], ["Cu", "4e", 0.0036, 0.5002, 0.8605], ["Cu", "4e", 0.07, 0.7473, 0.2669], ["U", "2a", 0, 0, 0], ["Se", "4e", 0.1055, 0.2159, 0.5276], ["Se", "4e", 0.2841, 0.5533, 0.3499], ["Se", "4e", 0.2885, 0.5618, 0.7917]], "relaxed_in": "r²SCAN", "starting_structure": "a calculated one from the Materials Project"}, "ground_state": {"method": "r²SCAN", "program": "dft", "energy_above_hull_meV_per_atom": 0, "magnetic_order": "ferromagnetic", "kind_of_order_is_decided_in_this_method": false}, "notes_on_the_results": {"notes": ["In 10²¹ V/m², Vzz comes out as +11.5 (asymmetry 0.96) at U. That isn't given as a value, since the f shell may be partly filled, and this calculation can't be relied on for which of its orbitals are filled.", "By Löwdin's projections, Cu1's d orbitals hold 9.80 electrons, and dxy + dx²−y² − (dxz + dyz)/2 − dz² is 0.00, with z along the axis of Vzz; Cu2's d orbitals hold 9.80 electrons, and dxy + dx²−y² − (dxz + dyz)/2 − dz² is −0.01, with z along the axis of Vzz. These counts move charge from anions to cations, so they compare only between sites with like neighbours, and to about 0.03 electron. A positive imbalance makes Vzz more positive, but uneven p orbitals, which aren't counted, often outweigh it.", "Where the asymmetry is near 1, Vzz's sign and axis say little.", "The remaining notes are on the crystal's structure and ground state.", "The magnetic order is undecided, since the lowest states are too close to rank with confidence.", "The gap depends on the order: in r²SCAN and on the same k-points, another state, with opposed spins and no net moment, has a gap that is 0.12 eV wider."]}, "run_times": {"this_property": ["r²SCAN single point with electric field gradients, with its SCF unconverged, 2 runs (26 atoms, 72 k-points, spin-polarised): 8.8 to 17 min each on 16 vCPUs (AMD EPYC).", "r²SCAN single point with electric field gradients (26 atoms, 72 k-points, spin-polarised): 18 min on 32 vCPUs (AMD EPYC).", "r²SCAN single point, with its SCF unconverged (26 atoms, 72 k-points, spin-polarised): 14 min on 16 vCPUs (AMD EPYC).", "r²SCAN single point (26 atoms, 72 k-points, spin-polarised): 18 min on 32 vCPUs (AMD EPYC).", "Together these used 30 vCPU-hours."]}}